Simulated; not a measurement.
{"formula": "MnP2O8", "space_group": "C2/c", "property": "surface energy and band edges", "of": {"face": "(0 0 1)", "terminations": ["half a plane of O, with O at 0.58 Å and PO at 2.07 Å beneath it as cut", "half a plane of O, with PO at 1.49 Å beneath it as cut"]}, "method": {"name": "r²SCAN+U (U = 1.7 eV on Mn) on a slab, with HSE06 for the band edges that are marked so", "program": "dft"}, "notes": ["The cut leaves half of one plane on each side, and a face that ends in a whole plane can have very different values.", "The cut breaks 2.4 O–O (1.47 Å) and 2.4 P–O (1.62 Å) bonds per nm², for the two new faces together.", "The slab's two sides differ, so its energy and stress are their means, and any pair of numbers is in the order of the terminations.", "With a U, the d or f electrons at a face may have several states, and no other was sought.", "The slab is bare and stoichiometric. A learned potential (PET-OMat) chose its cut and starting positions, from which r²SCAN+U relaxed it, with its middle held.", "The remaining notes are on the crystal's structure and ground state.", "In our tests on oxides, the gap in r²SCAN with a U missed measured ones by 0.5 eV on average, and was about as often too wide as too narrow.", "r²SCAN+U can choose the wrong magnetic order, or give one to a crystal that really has none."], "caution": "Some of these results are doubtful; see the notes after them.", "structure": {"cell": {"a": 8.866, "b": 4.782, "c": 13.484, "beta": 107.4}, "sites": [["Mn", "4a", 0, 0, 0], ["P", "8f", 0.126, 0.4638, 0.3907], ["O", "8f", 0.0275, 0.2004, 0.3862], ["O", "8f", 0.0865, 0.4229, 0.7725], ["O", "8f", 0.0929, 0.3147, 0.9608], ["O", "8f", 0.2, 0.1099, 0.5863]], "relaxed_in": "r²SCAN+U (U = 1.7 eV on Mn)", "starting_structure": "a calculated one from the Alexandria database", "slab": {"atoms": 88, "thickness_A": 25.7, "surface_cell": {"a": 5.04, "b": 8.43, "gamma": 93.4}}}, "values": {"mean_surface_energy_J_per_m2": null, "ionisation_energy_eV": null, "electron_affinity_eV": null}, "ground_state": {"method": "r²SCAN+U", "program": "dft", "energy_above_hull_meV_per_atom": 128, "magnetic_order": "antiferromagnetic"}, "notes_on_the_results": {"notes": ["The slab, or the cell that it's set against, may not have kept the crystal's state of spins and orbitals, since the slab has under a quarter of that cell's gap. So its figures are unreliable, and none is given as a value."], "on_the_method": {"known_error": "None applies, since it gives no value."}}, "run_times": {"this_property": ["The learned potential PET-OMat, first guess at the structure, which DFT may not use (44 atoms): 12 s on 4 vCPUs (AMD EPYC).", "The learned potential PET-OMat, screening and relaxations of candidate slabs, 5 runs: from 10 s (at most 96 atoms) to 24 min (at most 200 atoms, 10 faces) on 16 vCPUs (AMD EPYC), summing to 46 min.", "r²SCAN+U relaxation in a fixed cell, 9 runs (spin-polarised, cell with vacuum): from 2.0 min (44 atoms, 8 k-points, 10 steps) to 14 min (88 atoms, 40 k-points, 10 steps) on 16 vCPUs, summing to 48 min.", "r²SCAN+U single point, 18 runs (spin-polarised): from 25 s (44 atoms, 24 k-points) to 11 min (88 atoms, 77 k-points, cell with vacuum) on 16 vCPUs, summing to 47 min.", "r²SCAN+U single point with band energies, 5 runs (spin-polarised): from 15 s (44 atoms, 16 k-points, bands at 1 k-point) to 14 min (88 atoms, 77 k-points, bands at 29 k-points, cell with vacuum) on 16 vCPUs (AMD EPYC), summing to 36 min.", "HSE06 single point with band energies (44 atoms, 16 k-points, bands at 1 k-point, spin-polarised): 67 s on 32 vCPUs (Intel Xeon).", "HSE06 single point, 3 runs (spin-polarised, cell with vacuum): from 4.0 min (44 atoms, 12 k-points) to 14 min (132 atoms, 4 k-points) on 16 vCPUs (AMD EPYC), summing to 32 min.", "Together these used 56 vCPU-hours.", "These runs were for 4 cuts of its faces together."]}}